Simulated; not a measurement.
{"formula": "AmV2O5", "space_group": "Pmmn", "property": "relaxed structure and formation energy", "method": {"name": "r²SCAN+U (U = 1 eV on V)", "program": "dft", "known_error": "On oxides and halides with a U in our tests, it missed measured formation enthalpies by 0.03 eV per atom and volumes by 1% on average."}, "notes": ["DFT took every step of the relaxation. No distortion of lower symmetry was looked for, except any that an order of spins or orbitals brings, so the crystal may be unstable against one.", "The values with spin–orbit coupling rest on a further run, with no atom moved and the spins started along c. All the others leave it out. With Pa to Cm we haven't tested the coupling's effect on the formation energy against measurement, and it can differ much between functionals and between programs.", "The hull is built from a list of measured and predicted phases of these elements, in the same method. Most of those were relaxed by a learned potential and then loosely by DFT, which in a few left the potential's cell as it was.", "The energies of the metals with a U, and of O₂, F₂ and Cl₂, each have a shift that is fitted to measured formation enthalpies.", "The density takes Am's mass number as 243.", "A label such as O1 counts that element's sites, in the structure's order.", "Our list of phases has no other structure of this formula, so none was compared.", "Nearly all the compounds of Am from which the hull is built are copies of like elements' compounds, so a missing competing phase is likelier than usual.", "A partly filled 5f shell has several states in r²SCAN, and a calculation can end in one that is up to 0.1 eV per atom above the lowest, with another gap and another ranking of the magnetic orders. In our tests against measurement, r²SCAN bound trivalent americium too weakly, by about 0.8 eV for each Am atom, and tetravalent by 0.4. So it can make americium divalent where it really isn't.", "The moments on americium are the spins alone, without the orbital moment. In trivalent americium, the usual kind, the orbital moment cancels the spin, so americium may really have no moment.", "Americium has no stable isotope, so this crystal is radioactive.", "r²SCAN+U can choose the wrong magnetic order, or give one to a crystal that really has none."], "caution": "Some of these results are doubtful; see the notes after them.", "values": {"formation_energy_eV_per_atom": -2.765, "energy_above_hull_meV_per_atom": 52, "band_gap_eV": 0.1, "gap_is_direct": true, "least_direct_gap_eV": 0.1, "density_g_per_cm3": 6.78, "volume_Å3_per_atom": 13.01, "magnetic_order": "ferromagnetic", "kind_of_order_is_decided_in_this_method": true, "net_moment_μB_per_formula_unit": 9.0, "formation_energy_with_spin_orbit_eV_per_atom": -2.77, "band_gap_with_spin_orbit_eV": 0.0, "dimensions_of_bonding": 3, "is_polar": false, "nearest_neighbours_Å": {"V–O": 1.69, "Am–O": 2.4}, "neighbours": {"Am": "8 O (2 at 2.40, 4 at 2.51 and 2 at 2.59 Å)", "V": "5 O (1 at 1.69 and 4 at 1.95 to 1.99 Å) [VO₅ square pyramid]", "O1": "2 V at 1.95 Å (132° apart) and 2 Am at 2.40 Å", "O2": "3 V (2 at 1.96 and 1 at 1.99 Å) and 1 Am at 2.59 Å", "O3": "1 V at 1.69 Å and 2 Am at 2.51 Å"}, "shortest_distances_of_other_pairs_Å": {"V–V": 3.04, "Am–V": 3.48, "Am–Am": 3.61}, "lowest_mixture_of_other_formulas": [{"formula": "AmVO4", "space_group": "Fddd", "share_of_atoms": 0.375, "formation_energy_eV_per_atom": -2.939, "structure_is_by_analogy": true}, {"formula": "V2O3", "space_group": "C2/c", "share_of_atoms": 0.312, "formation_energy_eV_per_atom": -2.517, "structure_is_from": "the Materials Project"}, {"formula": "AmVO3", "space_group": "Pnma", "share_of_atoms": 0.312, "formation_energy_eV_per_atom": -2.972, "structure_is_by_analogy": true}], "energy_above_that_mixture_meV_per_atom": 52}, "structure": {"origin_choice": 2, "cell": {"a": 3.609, "b": 11.477, "c": 5.025}, "sites": [["Am", "2a", 0.25, 0.25, 0.1341], ["V", "4e", 0.25, 0.5952, 0.3919], ["O", "2b", 0.25, 0.75, 0.5509], ["O", "4e", 0.25, 0.0758, 0.461], ["O", "4e", 0.25, 0.6253, 0.0621]], "relaxed_in": "r²SCAN+U (U = 1 eV on V)", "before_relaxation": {"source": "a guess, made by putting other elements into another crystal's structure, with its cell estimated from like compounds, by learned potentials and a fit to DFT's volumes", "space_group": "Pmmn", "origin_choice": 2, "cell": {"a": 3.618, "b": 11.429, "c": 5.028}, "sites": [["Am", "2a", 0.25, 0.25, 0.1352], ["V", "4e", 0.25, 0.5952, 0.3948], ["O", "2b", 0.25, 0.75, 0.5487], ["O", "4e", 0.25, 0.075, 0.465], ["O", "4e", 0.25, 0.623, 0.065]]}}, "notes_on_the_results": {"notes": ["Through its 8 O, Am shares faces with 2 Am, edges with 4 V, and corners with 6 V. Through its 5 O, V shares edges with 2 Am and 2 V, and corners with 3 Am and 3 V (V–O–V 132 to 134°).", "The formation energy is relative to distorted double hcp Am (antiferromagnetic in r²SCAN, unlike the real metal), V's fitted energy and O₂'s fitted energy.", "The relaxed crystal is itself among the listed phases, one built by analogy with a form of CaV₂O₅.", "Occupations of the d shells' natural orbitals, out of 1 for each spin, with U = 1 eV on V: V, majority 0.98, 0.46, 0.35, 0.30, 0.25 and minority 0.26, 0.23, 0.19, 0.18, 0.08.", "The electrons with a U may settle in several states, and this is the lowest that a search found in this cell.", "The band gap is direct, at a point near k = (0.27, 0, 0.5). Both edges of the gap belong to the majority spin. r²SCAN puts the filled 5f levels of americium too high and the empty ones too low, so the real gap may be much wider than r²SCAN's, as it was by 1.5 to 2 eV in our tests of three dioxides. Here k is in the reciprocal axes of the conventional cell.", "With spin–orbit coupling any gap is at most 0.04 eV."]}, "run_times": {"relaxation_and_ground_state": ["r²SCAN+U single point, 10 runs (16 atoms, spin-polarised): from 28 s (24 k-points, light settings) to 7.8 min (100 k-points, light settings) on 4 vCPUs (Intel Xeon), summing to 21 min.", "r²SCAN+U single point, 17 runs (spin-polarised): from 20 s (16 atoms, 100 k-points, light settings) to 1.9 min (32 atoms, 48 k-points, light settings) on 16 vCPUs (Intel Xeon), summing to 15 min.", "r²SCAN+U search for the lowest filling of the orbitals, 2 runs (16 atoms, 18 k-points, spin-polarised, light settings): 26 to 76 s each on 4 vCPUs (Intel Xeon).", "r²SCAN+U relaxation, 3 runs (spin-polarised): from 3.0 min (16 atoms, 100 k-points, 8 steps) to 4.4 min (32 atoms, 60 k-points, 5 steps) on 16 vCPUs (Intel Xeon), summing to 12 min.", "r²SCAN+U single point with band energies, 3 runs (16 atoms, spin-polarised): from 29 s (64 k-points, bands at 21 k-points) to 3.3 min (216 k-points, bands at 142 k-points) on 16 vCPUs (Intel Xeon), summing to 4.6 min.", "r²SCAN+U+SOC single point with band energies (16 atoms, 64 k-points, bands at 21 k-points): 2.1 min on 16 vCPUs (Intel Xeon).", "Together these used 10 vCPU-hours."]}}